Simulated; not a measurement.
{"formula": "MgZnSn2As4", "space_group": "I-4", "property": "point defect", "of": {"defect": "C on As's site"}, "method": {"name": "DD-RSH-CAM supercell at one k-point, with the atoms held where r²SCAN+rVV10 left them after a search in PBEsol, and corrected for its size", "program": "VASP 6.6.1, with our DFT code for the band gap and the permittivities, and pydefect 0.10.1 for the correction", "known_error": "Four deep acceptors' levels were 0.4 to 1.2 eV deeper than measured."}, "notes": ["Charges from +1 to −1 were calculated, in a supercell of 48 atoms whose images lie 11.1 Å apart. There, at one mean-value k-point, away from Γ, VASP relaxed eight defect structures with PBEsol, and then, with r²SCAN+rVV10, the best at each charge that the defect held. A relaxation stops, often at its first step in the second functional, once it is predicted to gain under 4 meV more in the first or 8 meV in the second, and that gain is counted. One that runs out of steps may have up to 50 meV left. The size correction (after Kumagai and Oba) uses a static permittivity of 13.6 to 14.1 by axis.", "Only the nearest neighbours are listed, so longer bonds may be left out.", "A shallow level's depth isn't the hybrid's own, since the model takes its mass and permittivity from the study in r²SCAN."], "caution": "Some of these results are doubtful; see the notes after them.", "values": {"host_band_gap_eV": 1.11, "stable_charges": [0, -1], "transition_levels": [{"charges": "0/-1", "above_valence_band_eV": 0.02, "below_conduction_band_eV": 1.09, "kind": "shallow acceptor"}]}, "structure": {"cell": {"a": 5.942, "c": 11.848}, "sites": [["Mg", "2a", 0, 0, 0], ["Zn", "2c", 0, 0.5, 0.25], ["Sn", "2b", 0, 0, 0.5], ["Sn", "2d", 0, 0.5, 0.75], ["As", "8g", 0.2376, 0.2593, 0.1288]], "relaxed_in": "r²SCAN+rVV10", "starting_structure": "a calculated one from the Open Quantum Materials Database"}, "ground_state": {"method": "r²SCAN+rVV10", "program": "our DFT code", "energy_above_hull_meV_per_atom": 8, "magnetic_order": "none"}, "notes_on_the_results": {"notes": ["VASP then ran DD-RSH-CAM on two of the defect's structures and on the perfect cell, with the atoms held. Those are the states that were stable in r²SCAN or might become so, and the hybrid hasn't tested any other charge. The valence-band top is the perfect cell's highest level, moved by r²SCAN's step from its k-point to the true top, and the gap of 1.1 eV is DD-RSH-CAM's by our DFT code. These values leave out spin–orbit coupling, which narrows the ground state's gap by 0.08 eV. DD-RSH-CAM's share of exact exchange falls from 100% at short range to 9% at long range, which is the inverse of the crystal's electronic permittivity, and is half way between at 0.4 Å.", "As the Fermi level rises through the gap, the defect's charge goes from 0 to −1. (0/−1) is shallow: no deeper state of its hole was found, and a hydrogen-like model with a calculated band mass of 0.33 free-electron masses binds it by roughly 0.023 eV. No positive state was found to be stable in the gap.", "Counting from the valence-band top, the study from r²SCAN+rVV10's energies, in HSE06's gap of 1.0 eV, has (0/−1) shallow, about 0.023 eV from the valence-band top by a hydrogen-like model.", "At a charge of −1, it has 1 Zn at 2.04 Å, 1 Mg at 2.18 Å and 2 Sn at 2.18 Å, where As had 1 Zn at 2.47 Å, 1 Mg at 2.59 Å and 2 Sn at 2.61 Å.", "In DD-RSH-CAM some of the charge is in a band at a charge of 0, so that state is left out.", "These further numbers aren't settled. A state at a charge of 0 isn't counted, since some of the charge is in a band. If it is counted, then by DD-RSH-CAM's own states, at 0 and −1, (0/−1) lies 0.15 eV above the valence-band top. The energy of so spread a hole depends on the cell. At its one k-point, the perfect crystal's highest filled level lies 0.16 eV below the valence-band top, and the hole gains up to 0.15 eV by exchange with itself.", "The remaining notes are on the crystal's structure and ground state.", "At its size, the gap in r²SCAN+rVV10 is typically 20 to 40% too narrow, by our tests, and can be under half the real one."]}, "run_times": {"this_property": ["Our DFT code, r²SCAN DFPT permittivity and Born charges with their ground state (8 atoms, 200 k-points, further k-points of its own for the field's response): 70 s on 16 vCPUs (AMD EPYC).", "Our DFT code, RPA@r²SCAN dielectric matrix at one q-point with its ground state (8 atoms, 4 k-points, 873 empty bands, 150 eV screening cutoff): 25 s on 16 vCPUs (AMD EPYC).", "Our DFT code, DD-RSH-CAM single point (8 atoms, 75 k-points): 84 s on 16 vCPUs (AMD EPYC).", "Our DFT code, DD-RSH-CAM's screened stand-in single point with band energies (8 atoms, 75 k-points, bands at 1 k-point): 61 s on 16 vCPUs (AMD EPYC).", "Our DFT code, r²SCAN single point, 2 runs (8 atoms): 8 s (4×4×4 k-mesh) and 13 s (200 k-points) on 4 vCPUs.", "Our DFT code, r²SCAN single point with band energies, 3 runs (8 atoms): from 9 s (5×5×5 k-mesh, bands at 4 k-points) to 29 s (128 k-points, bands at 97 k-points) on 4 vCPUs (AMD EPYC), summing to 49 s.", "Our DFT code, HSE06 single point with band energies (8 atoms, 75 k-points, bands at 1 k-point): 51 s on 16 vCPUs (AMD EPYC).", "Our DFT code, r²SCAN DFPT Γ-point phonons, permittivity and Born charges with their ground state (8 atoms, 200 k-points, further k-points of its own for the field's response): 2.3 min on 16 vCPUs (AMD EPYC).", "pydefect, finite-size charge corrections, 8 runs: 2 s each on 4 vCPUs, summing to 16 s.", "Its runs, timed or not, include those on the perfect crystal, and the semilocal search for the defect's structures."]}}